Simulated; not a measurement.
{"formula": "C2H4CdN8O2", "space_group": "P-1", "property": "point defect", "of": {"defect": "F on O's site", "site": ["O", "2i", 0.1465, 0.4175, 0.6959]}, "method": {"name": "r²SCAN+rVV10 supercell at one k-point, searched from several starting structures in PBEsol, corrected for its size, and set against HSE06's band edges", "program": "VASP 6.6.1, with our DFT code for the band edges and the permittivity, and pydefect 0.10.1 for the correction"}, "notes": ["Charges from +1 to −1 were calculated, in a supercell of 136 atoms whose images lie 8.9 Å apart. There, at one mean-value k-point, away from Γ, VASP relaxed 14 defect structures with PBEsol, and then, with r²SCAN+rVV10, the best at each charge that the defect held. A relaxation stops, often at its first step in the second functional, once it is predicted to gain under 4 meV more in the first or 8 meV in the second, and that gain is counted. One that runs out of steps may have up to 50 meV left. The size correction (after Kumagai and Oba) uses a static permittivity of 4.8 to 5.8 by axis. Of three sites it is on the one that is lowest at a charge of +1, by 0.07 and 0.17 eV in PBEsol. Its other charges were started only there, and on another site its levels may differ. Of the four sites that O has, only three were calculated.", "Only the nearest neighbours are listed, so longer bonds may be left out.", "The remaining notes are on the crystal's structure and ground state.", "The gap in r²SCAN+rVV10 is typically 20 to 30% too narrow, by our tests."], "caution": "Some of these results are doubtful; see the notes after them.", "values": {"stable_charges": null, "transition_levels": null, "formation_energy_with_fermi_level_at_valence_band_top_eV": null, "formation_energy_with_fermi_level_in_mid_gap_eV": null}, "structure": {"cell": {"a": 6.518, "b": 8.926, "c": 13.06, "alpha": 75.16, "beta": 81.02, "gamma": 68.21}, "sites": [["Cd", "2i", 0.2316, 0.4733, 0.2798], ["Cd", "2i", 0.2362, 0.9959, 0.2104], ["C", "2i", 0.2355, 0.642, 0.0382], ["C", "2i", 0.2417, 0.4796, 0.0364], ["C", "2i", 0.2603, 0.9807, 0.4533], ["C", "2i", 0.2649, 0.8175, 0.4552], ["O", "2i", 0.1465, 0.4175, 0.6959], ["O", "2i", 0.1464, 0.9507, 0.7475], ["O", "2i", 0.3687, 0.1153, 0.812], ["O", "2i", 0.3789, 0.6167, 0.7525], ["N", "2i", 0.2204, 0.6863, 0.13], ["N", "2i", 0.2239, 0.3714, 0.1262], ["N", "2i", 0.2248, 0.8395, 0.1013], ["N", "2i", 0.2369, 0.2378, 0.0945], ["N", "2i", 0.2407, 0.8852, 0.9976], ["N", "2i", 0.2477, 0.1987, 0.4951], ["N", "2i", 0.2479, 0.7627, 0.9553], ["N", "2i", 0.249, 0.0456, 0.5362], ["N", "2i", 0.2557, 0.5755, 0.5], ["N", "2i", 0.2569, 0.2241, 0.3916], ["N", "2i", 0.2622, 0.2637, 0.9905], ["N", "2i", 0.2584, 0.6978, 0.5398], ["N", "2i", 0.266, 0.4158, 0.9514], ["N", "2i", 0.2608, 0.6196, 0.3966], ["N", "2i", 0.2642, 0.0895, 0.362], ["N", "2i", 0.2668, 0.7722, 0.3651], ["H", "2i", 0.1875, 0.9786, 0.67], ["H", "2i", 0.1994, 0.4282, 0.6209], ["H", "2i", 0.228, 0.3051, 0.7341], ["H", "2i", 0.2296, 0.8327, 0.7724], ["H", "2i", 0.315, 0.6276, 0.6864], ["H", "2i", 0.2901, 0.0453, 0.8019], ["H", "2i", 0.3269, 0.5397, 0.8087], ["H", "2i", 0.3243, 0.1335, 0.8847]], "relaxed_in": "r²SCAN+rVV10", "starting_structure": "a measured one from the Crystallography Open Database"}, "ground_state": {"method": "r²SCAN+rVV10", "program": "our DFT code", "energy_above_hull_meV_per_atom": 214, "magnetic_order": "none"}, "notes_on_the_results": {"notes": ["The band edges are HSE06's, by our DFT code, 4.8 eV apart. Aligned by the mean electrostatic potential, HSE06's valence-band top lies 0.37 eV below r²SCAN+rVV10's, and its conduction-band bottom 0.52 eV above r²SCAN+rVV10's, whose gap is 3.96 eV with the supercell's settings. Unless it is said below, a deep level stays put while those edges move, so its depth changes by that edge's shift.", "The defect's levels aren't settled, since at a charge of +1 a run didn't finish or didn't settle.", "The study goes on without counting those runs of the defect, so none of the numbers below is settled. As the Fermi level rises through the gap, the defect's charge goes from +1 to −1. (+1/−1) lies 3.26 eV above the valence-band top and 1.59 eV below the conduction-band bottom. It takes more than one electron at once (negative U), and there the charge 0 lies 0.16 eV higher.", "At a charge of +1, it has 2 H at 1.33 to 1.52 Å, where O had 2 H at 0.98 Å. At a charge of −1, it has 1 H at 1.41 Å, where O had 2 H at 0.98 Å (of which 2 H are now 2.24 to 2.66 Å away), and lies 1.1 Å off the site, and one H atom has moved 1.2 Å off its site.", "Formation energy, not settled: 1.46 eV with the Fermi level in mid-gap (−0.96 eV at the valence-band top and 0.72 eV at the conduction-band bottom), with chemical potentials, counted from the elements at 0 K, of −3.93 eV for F and −2.47 eV for O, in equilibrium with solid CdO from the Materials Project, solid CdCO₃ from the Materials Project, solid C₃H₆N₆, solid NH₄CH₂O₂N from the Materials Project and solid Cd(NH₃)₂F₂ (structure by analogy). By these energies the crystal can't form from H₂, N₂ and O₂ at 1000 K and 1 bar (−0.71 eV for H, −1.03 eV for N and −1.10 eV for O), so, of the growths that its competing phases allow, the one that needs the least of those gases is taken, whether or not it is the best. Where the energy is below zero, the defect would form until it had moved the Fermi level. These energies put the crystal 201 meV per atom above its competing phases of other formulas, so it is taken as level with them, which narrows the chemical potentials' range or fixes them.", "At a charge of −1 the defect can capture a hole from the valence-band top, which frees 3.11 eV. Its luminescence isn't settled, since with the atoms held the charge of 0 didn't stay on the defect, so these numbers are only for information. The atoms then rearrange, by 7.6 amu^½ Å in mass-weighted distance, and give 2.86 eV to phonons, so the emission peaks at 0.25 eV. Of that relaxation, 0.15 eV is the correction for the cell's size, mostly for the ions' polarisation beyond it. The motion and its forces are only those within the cell. An atom moves by 1.5 Å or more, so that distance is too long if a like site lies nearer. By the forces that set off that motion, the phonons' mean energy is 28 meV, and so the Huang–Rhys factor is 102. That makes the band 0.67 eV wide at half its height in the cold, and 0.95 eV at 300 K. The two states' parabolas cross 0.01 eV up, which is the classical barrier to capture without light. Any error in HSE06's gap passes into these energies. This capture is at the level (0/−1), 3.11 eV above the valence-band top and 1.74 eV below the conduction-band bottom. That isn't among the levels above, since the state at a charge of 0 misses being stable by 0.16 eV where it comes nearest. In that state, with one unpaired electron and 80% of the atoms' spin on three N, it has 1 H at 1.15 Å, where O had 2 H at 0.98 Å (of which 1 H is now 2.00 Å away), and one H atom has moved 0.9 Å away from the defect's site.", "At a charge of +1 at least one starting structure didn't settle, or rearranged the whole cell, and is left out."], "on_the_method": {"known_error": "Twenty donors' levels were 0.15 eV from measured ones on average, but the seven deeper than 0.1 eV were 0.4 off and the worst 1.4; formation energies were 0.5 eV off for Schottky and Frenkel pairs, nearly all in halides, and a like calculation of neutral oxygen vacancies was 0.8 eV off."}}, "run_times": {"this_property": ["Our DFT code, r²SCAN single point, 2 runs (68 atoms): 10 s (18 k-points) and 26 s (72 k-points) on 16 vCPUs (AMD EPYC).", "Our DFT code, r²SCAN single point with band energies, 3 runs (68 atoms): from 19 s (32 k-points, bands at 4 k-points) to 34 s (18 k-points, bands at 70 k-points) on 16 vCPUs, summing to 84 s.", "Our DFT code, HSE06 single point with band energies (68 atoms, 12 k-points, bands at 1 k-point): 3.1 min on 32 vCPUs (Intel Xeon).", "Our DFT code, r²SCAN DFPT Γ-point phonons, permittivity and Born charges with their ground state (68 atoms, 18 k-points, further k-points of its own for the field's response): 3.7 min on 16 vCPUs (AMD EPYC).", "pydefect, finite-size charge corrections, 13 runs: 2 to 5 s each on 4 vCPUs (AMD EPYC), summing to 40 s.", "Its runs, timed or not, include those on the perfect crystal, and any on an element, but not those behind its hull of competing phases."]}}